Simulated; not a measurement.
{"formula": "Rb2LaF6", "space_group": "P-62m", "property": "electric field gradients and quadrupole couplings", "method": {"name": "r²SCAN", "program": "dft", "known_error": "In our tests on 74 crystals, none a known magnet or with a U, 83 quadrupole couplings lay typically 10% from the measured ones, but small ones can be far off, and in four salts with nearly degenerate d orbitals Fe's Mössbauer splittings were mostly 1.6 to 3 times too large."}, "notes": ["The gradients are for atoms at rest. Vzz is the tensor's principal value of largest size. A coupling is the size of eQVzz/h, for the isotope's tabulated quadrupole moment Q (Stone, IAEA, INDC(NDS)-0833, 2021). A site's number counts its element's sites in the structure's order.", "The gradients are those of the magnetic state, whose order, uneven filling of the orbitals or slight distortion can give a site a gradient or an asymmetry that the structure's symmetry forbids. Where it makes a site's atoms differ, the largest is given. An NQR line leaves out the hyperfine field of that order, which would split it.", "The remaining notes are on the crystal's structure and ground state.", "r²SCAN can give a metal moments that are too large, or that the real one lacks, and can choose the wrong order."], "caution": "Some of these results are doubtful; see the notes after them.", "structure": {"cell": {"a": 6.96, "c": 3.835}, "sites": [["Rb", "2c", "1/3", "2/3", 0], ["La", "1b", 0, 0, 0.5], ["F", "3f", 0.2265, 0, 0], ["F", "3g", 0.6521, 0, 0.5]], "relaxed_in": "r²SCAN", "starting_structure": "a calculated one from the Alexandria database"}, "values": {"sites": {"Rb": {"Vzz_1e21_V_per_m2": 5.0, "asymmetry": 0.0, "isotope": "87Rb", "quadrupole_coupling_size_MHz": 16.1, "highest_NQR_line_MHz": 8.06}, "La": {"Vzz_1e21_V_per_m2": -5.85, "asymmetry": 0.0, "Vzz_axis": "along c", "isotope": "139La", "quadrupole_coupling_size_MHz": 29.2, "highest_NQR_line_MHz": 6.25}, "F1": {"Vzz_1e21_V_per_m2": 2.42, "asymmetry": 0.69}, "F2": {"Vzz_1e21_V_per_m2": 8.34, "asymmetry": 0.31}}}, "ground_state": {"method": "r²SCAN", "program": "dft", "energy_above_hull_meV_per_atom": 68, "magnetic_order": "ferromagnetic", "kind_of_order_is_decided_in_this_method": false}, "notes_on_the_results": {"notes": ["At Rb, F1 and F2, a coarser mesh of k-points may change the gradient by up to a quarter, or by 0.04 × 10²¹ V/m² where it is small.", "The remaining notes are on the crystal's structure and ground state.", "Another structure of this formula, one built by analogy with a form of Rb₂TbF₆, in space group C2/c, lies 15 meV per atom below the crystal.", "The magnetic order is undecided, since the lowest states are too close to rank with confidence.", "The crystal's carriers and moments are those of holes in its anions' p bands. A functional without exact exchange spreads such holes too far, and so can a hybrid on the same symmetric structure. A real crystal would probably trap them, on single anions or in bonds between two, and not be a magnetic metal."]}, "run_times": {"this_property": ["r²SCAN single point with electric field gradients, 2 runs (9 atoms, spin-polarised): 27 s (1,377 k-points) and 49 s (3,024 k-points) on 16 vCPUs (Intel Xeon)."]}}